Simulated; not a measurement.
{"material": "amorphous Al₁O₁.₂₉N₀.₁₄ on SiGe", "family": "amorphous insulators on silicon, germanium and other cubic channels", "design": {"channel": "SiGe", "host": "Al", "guest": null, "share": 0.1, "nitrogen": 0.1}, "what": "one periodic stack of amorphous Al₁O₁.₂₉N₀.₁₄ and SiGe(001), with two interfaces", "formula": "Al60Ge44N10O91Si44", "method": "A stack is periodic, with two abrupt interfaces on SiGe(001), and has no native oxide, interlayer, hydrogen or fixed charge. The insulator has just enough extra anions to take the electrons of the faces' cut bonds. The channel is an unstrained, ordered cell of eight atoms, and not a random alloy. The insulator was melted and quenched between the faces by the learned potential PET-MAD, with every mass set to 25 u, under restraints that keep the channel whole, its back bonds free of anions, the anions apart and the film unpolarised. Then r²SCAN relaxed it for up to about eight steps at one k-point, with the channel's inner planes held, and lined up the two sides by the potentials at their atoms. The insulator's edges are medians over 6 cells of the glass alone, which PET-MAD quenched and r²SCAN relaxed. They are from PBE0 with 1/ε∞ of exact exchange, in one snapshot of PET-MAD's zero-point and 300 K vibrations. The channel's edges are HSE06's at r²SCAN's lattice, with the valence edge raised as spin–orbit coupling raises r²SCAN's. The code is our DFT code, but for the channel's lattice and spin–orbit shift and the glass's ε∞, which are VASP's.", "check_against_measurements": {"summary": "This method failed its check, against internal photoemission from one group on 12 channels and photoemission from seven groups on silicon. Between channels, a change in the insulator's conduction edge over the channel's valence edge was 0.68 eV off (root mean square), where 0.5 was allowed and predicting no change gives 0.70. A change of insulator was 0.69 eV off for electrons, against 0.64, and 0.87 for holes, against 0.92. Without silica, both were about twice as far off as predicting no change. Against internal photoemission, the conduction edges of insulators other than silica lay 0.5 eV too low on silicon, on average, and 0.5 eV too high on germanium. Barriers for holes were 0.7 eV too high on average, and Al₂O₃'s and HfO₂'s on silicon 0.9 to 2.3 eV too high. Nine of the alloy channels weren't compared, SiGe among them. The channel's gap, which the barrier for electrons subtracts, is unchecked, as are the density, the permittivity and the bonds.", "properties": {}}, "caveats": ["The potential feels no long-range field, and it sets where the ions near the interface end up, and so the interface's dipole. Melting eight pairs again in r²SCAN moved their mean barriers by up to 0.7 eV, and the standard errors leave that out.", "A stack has a gap if r²SCAN gives it over 0.3 eV at its one k-point. The others are averaged in, and the mean is unsound if they are the majority.", "By our own rule, a cell is partly crystallised if its cations' strongest Bragg peak is over half a perfect crystal's. Glassy ones have 0.15 to 0.4 of it, and some lie between.", "The hybrid's gaps of these glasses can miss those of real films by about 2 eV either way. Silica's is 9.9 eV against a measured 8.9 (Afanas'ev and Stesmans, 2000)."], "this_stack": {"electron_barrier_ev": 1.978, "hole_barrier_ev": 3.621, "r2scan_gap_at_one_k_point_ev": 0.993}, "mean_of_all_stacks": {"electron_barrier_ev": 2.255, "hole_barrier_ev": 3.343, "percent_with_a_gap": 80.0}, "partly_crystallised": false, "strongest_bragg_peak_of_the_cations": 0.324, "mean_atom_of_the_channel_faces": {"bonds_to_insulator_anions": 2.0, "bonds_to_insulator_cations": 0.188, "bonds_along_the_face": 0.0, "share_with_under_four_bonds": 0.0}, "largest_force_left_ev_angstrom": 0.085, "quench_ps": 14.4, "structure_from_learned_potential": {"lattice_angstrom": [[11.106, 0.0, 0.0], [0.0, 11.106, 0.0], [0.0, 0.0, 31.004]], "sites_fractional": [["Si", 0.9741, 0.9777, 0.4475], ["Ge", 0.2546, 0.2854, 0.4555], ["Si", 0.9724, 0.4854, 0.4483], ["Ge", 0.2729, 0.7767, 0.4539], ["Si", 0.4776, 0.9883, 0.4522], ["Ge", 0.7679, 0.2804, 0.4439], ["Si", 0.4886, 0.4867, 0.4503], ["Ge", 0.7661, 0.759, 0.4432], ["Si", 0.1157, 0.3806, 0.4048], ["Ge", 0.3716, 0.1328, 0.4087], ["Si", 0.1211, 0.8755, 0.4061], ["Ge", 0.3806, 0.6286, 0.4066], ["Si", 0.6139, 0.3766, 0.4021], ["Ge", 0.8751, 0.1223, 0.4032], ["Si", 0.6135, 0.8799, 0.4055], ["Ge", 0.8779, 0.6176, 0.3992], ["Si", 0.0042, 0.2481, 0.3593], ["Ge", 0.2458, 0.0047, 0.3612], ["Si", 0.0059, 0.7496, 0.3589], ["Ge", 0.2458, 0.5043, 0.3606], ["Si", 0.4983, 0.2453, 0.3594], ["Ge", 0.7422, 0.0003, 0.3591], ["Si", 0.5032, 0.7493, 0.3595], ["Ge", 0.7409, 0.499, 0.3572], ["Si", 0.1223, 0.125, 0.3134], ["Ge", 0.3778, 0.375, 0.3134], ["Si", 0.1223, 0.625, 0.3134], ["Ge", 0.3778, 0.875, 0.3134], ["Si", 0.6223, 0.125, 0.3134], ["Ge", 0.8778, 0.375, 0.3134], ["Si", 0.6223, 0.625, 0.3134], ["Ge", 0.8778, 0.875, 0.3134], ["Si", 0.0027, 0.0, 0.2687], ["Ge", 0.2472, 0.25, 0.2687], ["Si", 0.0027, 0.5, 0.2687], ["Ge", 0.2472, 0.75, 0.2687], ["Si", 0.5027, 0.0, 0.2687], ["Ge", 0.7472, 0.25, 0.2687], ["Si", 0.5027, 0.5, 0.2687], ["Ge", 0.7472, 0.75, 0.2687], ["Si", 0.1223, 0.375, 0.2239], ["Ge", 0.3778, 0.125, 0.2239], ["Si", 0.1223, 0.875, 0.2239], ["Ge", 0.3778, 0.625, 0.2239], ["Si", 0.6223, 0.375, 0.2239], ["Ge", 0.8778, 0.125, 0.2239], ["Si", 0.6223, 0.875, 0.2239], ["Ge", 0.8778, 0.625, 0.2239], ["Si", 0.0027, 0.25, 0.1791], ["Ge", 0.2472, 0.0, 0.1791], ["Si", 0.0027, 0.75, 0.1791], ["Ge", 0.2472, 0.5, 0.1791], ["Si", 0.5027, 0.25, 0.1791], ["Ge", 0.7472, 0.0, 0.1791], ["Si", 0.5027, 0.75, 0.1791], ["Ge", 0.7472, 0.5, 0.1791], ["Si", 0.1223, 0.125, 0.1343], ["Ge", 0.3778, 0.375, 0.1343], ["Si", 0.1223, 0.625, 0.1343], ["Ge", 0.3778, 0.875, 0.1343], ["Si", 0.6223, 0.125, 0.1343], ["Ge", 0.8778, 0.375, 0.1343], ["Si", 0.6223, 0.625, 0.1343], ["Ge", 0.8778, 0.875, 0.1343], ["Si", 0.0068, 0.0029, 0.0891], ["Ge", 0.2441, 0.2555, 0.0919], ["Si", 0.0093, 0.5009, 0.0886], ["Ge", 0.2478, 0.7501, 0.0869], ["Si", 0.5034, 0.9999, 0.0888], ["Ge", 0.7547, 0.2431, 0.089], ["Si", 0.5022, 0.505, 0.0899], ["Ge", 0.7418, 0.7516, 0.087], ["Si", 0.1362, 0.38, 0.0429], ["Ge", 0.3883, 0.1469, 0.0515], ["Si", 0.1349, 0.8922, 0.0434], ["Ge", 0.3806, 0.6247, 0.0418], ["Si", 0.6317, 0.3811, 0.05], ["Ge", 0.8918, 0.1275, 0.0409], ["Si", 0.604, 0.8685, 0.039], ["Ge", 0.8964, 0.6411, 0.0459], ["Si", 0.0207, 0.2615, 0.9969], ["Ge", 0.2707, 0.0344, 0.002], ["Si", 0.9859, 0.7978, 0.0016], ["Ge", 0.2801, 0.4799, 0.9929], ["Si", 0.4964, 0.2825, 0.0061], ["Ge", 0.7585, 0.983, 0.0023], ["Si", 0.488, 0.7318, 0.987], ["Ge", 0.7849, 0.484, 0.01], ["O", 0.6553, 0.8417, 0.7353], ["O", 0.3808, 0.889, 0.4697], ["O", 0.3884, 0.763, 0.9512], ["O", 0.71, 0.2443, 0.4982], ["O", 0.753, 0.4215, 0.8296], ["Al", 0.6577, 0.5701, 0.9229], ["Al", 0.9655, 0.1755, 0.5974], ["O", 0.9784, 0.5321, 0.9114], ["Al", 0.0783, 0.6751, 0.5208], ["O", 0.8222, 0.8468, 0.8079], ["O", 0.6153, 0.1513, 0.5728], ["O", 0.4449, 0.7055, 0.6968], ["O", 0.0613, 0.7621, 0.9597], ["Al", 0.6823, 0.1001, 0.8259], ["Al", 0.0508, 0.7841, 0.6932], ["Al", 0.8582, 0.1301, 0.7428], ["O", 0.1079, 0.1474, 0.573], ["Al", 0.6957, 0.512, 0.6111], ["O", 0.4458, 0.2392, 0.6435], ["Al", 0.2488, 0.2374, 0.5635], ["O", 0.9383, 0.8071, 0.8858], ["O", 0.6154, 0.6395, 0.5803], ["Al", 0.9035, 0.3933, 0.9356], ["O", 0.4852, 0.3952, 0.7128], ["Al", 0.6857, 0.5718, 0.8171], ["O", 0.013, 0.12, 0.7553], ["Al", 0.8843, 0.3671, 0.6781], ["O", 0.4127, 0.6029, 0.8743], ["O", 0.2169, 0.8713, 0.5804], ["O", 0.574, 0.4434, 0.9023], ["O", 0.7987, 0.6161, 0.7788], ["Al", 0.4564, 0.2083, 0.8512], ["Al", 0.0866, 0.8266, 0.9092], ["N", 0.1897, 0.2613, 0.5071], ["O", 0.3316, 0.5597, 0.5599], ["O", 0.3078, 0.4901, 0.66], ["O", 0.0297, 0.2853, 0.943], ["O", 0.3982, 0.0052, 0.9684], ["Al", 0.3415, 0.7337, 0.8981], ["Al", 0.0795, 0.9632, 0.7684], ["O", 0.7483, 0.4025, 0.6555], ["Al", 0.4045, 0.4599, 0.9018], ["O", 0.9175, 0.7404, 0.7255], ["O", 0.4093, 0.3825, 0.9841], ["O", 0.6792, 0.3892, 0.7484], ["O", 0.2289, 0.7317, 0.5084], ["Al", 0.9882, 0.607, 0.6201], ["O", 0.3875, 0.8418, 0.8625], ["Al", 0.5237, 0.3768, 0.7679], ["Al", 0.898, 0.6494, 0.8808], ["Al", 0.8053, 0.1163, 0.9152], ["O", 0.9444, 0.0645, 0.928], ["O", 0.344, 0.0002, 0.653], ["Al", 0.9868, 0.035, 0.6731], ["Al", 0.8324, 0.8568, 0.5262], ["O", 0.8002, 0.2838, 0.9084], ["O", 0.0349, 0.5786, 0.4811], ["O", 0.9672, 0.624, 0.8308], ["O", 0.144, 0.1815, 0.8726], ["Al", 0.8946, 0.9308, 0.8504], ["O", 0.5869, 0.0651, 0.6919], ["O", 0.1806, 0.705, 0.8911], ["O", 0.7731, 0.1752, 0.7874], ["O", 0.7444, 0.463, 0.5558], ["O", 0.9245, 0.5035, 0.7063], ["N", 0.1716, 0.6738, 0.7058], ["Al", 0.4305, 0.3954, 0.6586], ["N", 0.2654, 0.4971, 0.9351], ["Al", 0.1414, 0.5486, 0.9021], ["O", 0.3713, 0.4047, 0.4716], ["O", 0.1206, 0.147, 0.6662], ["O", 0.827, 0.6099, 0.6223], ["Al", 0.0538, 0.1763, 0.5196], ["Al", 0.3147, 0.6512, 0.6756], ["O", 0.3523, 0.1079, 0.5756], ["Al", 0.8126, 0.345, 0.5256], ["O", 0.076, 0.7973, 0.7813], ["N", 0.0944, 0.9407, 0.7057], ["Al", 0.4129, 0.4568, 0.5288], ["O", 0.3627, 0.3292, 0.8704], ["O", 0.594, 0.7113, 0.8133], ["O", 0.9224, 0.0449, 0.6229], ["O", 0.7474, 0.7145, 0.5007], ["O", 0.8861, 0.8629, 0.4632], ["O", 0.217, 0.0169, 0.7872], ["N", 0.5418, 0.5284, 0.499], ["O", 0.6151, 0.2313, 0.8502], ["Al", 0.6647, 0.1016, 0.5228], ["N", 0.6697, 0.8223, 0.652], ["Al", 0.6565, 0.8471, 0.7927], ["Al", 0.2215, 0.5258, 0.6067], ["Al", 0.089, 0.1213, 0.9232], ["O", 0.965, 0.2957, 0.6365], ["O", 0.8629, 0.8668, 0.9874], ["Al", 0.189, 0.686, 0.7653], ["O", 0.208, 0.3482, 0.6055], ["O", 0.9665, 0.3593, 0.793], ["O", 0.4489, 0.2497, 0.7905], ["O", 0.9003, 0.3704, 0.9945], ["O", 0.109, 0.543, 0.7675], ["N", 0.5831, 0.98, 0.8126], ["Al", 0.6863, 0.3505, 0.875], ["Al", 0.9238, 0.7322, 0.786], ["O", 0.1572, 0.1308, 0.976], ["O", 0.1412, 0.45, 0.8545], ["O", 0.4476, 0.8385, 0.5815], ["N", 0.8691, 0.3928, 0.4715], ["Al", 0.0752, 0.8033, 0.5885], ["O", 0.4974, 0.0802, 0.8911], ["Al", 0.0371, 0.4908, 0.813], ["O", 0.5432, 0.0564, 0.4902], ["O", 0.5927, 0.6542, 0.9631], ["Al", 0.3135, 0.7272, 0.5684], ["O", 0.4068, 0.3229, 0.5582], ["O", 0.0274, 0.0544, 0.4865], ["Al", 0.6018, 0.7954, 0.5957], ["O", 0.7789, 0.0003, 0.5185], ["O", 0.5565, 0.2139, 0.9664], ["Al", 0.0685, 0.273, 0.7579], ["O", 0.6949, 0.0367, 0.9496], ["O", 0.2022, 0.2642, 0.7921], ["Al", 0.6663, 0.5931, 0.5283], ["Al", 0.4489, 0.6398, 0.8184], ["Al", 0.69, 0.9511, 0.6923], ["O", 0.7408, 0.6202, 0.8768], ["O", 0.7742, 0.4964, 0.9508], ["Al", 0.8173, 0.7766, 0.6257], ["Al", 0.4786, 0.2051, 0.5862], ["Al", 0.1205, 0.3111, 0.6524], ["O", 0.3315, 0.1219, 0.721], ["N", 0.9836, 0.7783, 0.6377], ["O", 0.7891, 0.0462, 0.8641], ["O", 0.1536, 0.9679, 0.8988], ["O", 0.5558, 0.4743, 0.6392], ["O", 0.9865, 0.8074, 0.5389], ["Al", 0.5259, 0.0726, 0.9456], ["O", 0.2824, 0.6842, 0.6224], ["N", 0.0953, 0.6264, 0.576], ["Al", 0.3184, 0.1469, 0.7785], ["O", 0.6775, 0.6008, 0.7022], ["O", 0.0238, 0.9885, 0.8261], ["O", 0.8712, 0.277, 0.724], ["Al", 0.0926, 0.5194, 0.7082], ["O", 0.3236, 0.675, 0.7904], ["Al", 0.593, 0.7363, 0.6966], ["Al", 0.3402, 0.9609, 0.5965], ["Al", 0.4464, 0.1099, 0.679], ["Al", 0.2216, 0.0396, 0.6883], ["Al", 0.8226, 0.6138, 0.7229], ["Al", 0.2118, 0.3073, 0.8485], ["Al", 0.8048, 0.339, 0.7798], ["Al", 0.6333, 0.4464, 0.6933], ["O", 0.838, 0.018, 0.7044], ["O", 0.7562, 0.826, 0.576], ["O", 0.5316, 0.5014, 0.8043], ["O", 0.0812, 0.5028, 0.648], ["O", 0.3477, 0.0949, 0.8361], ["O", 0.9185, 0.2427, 0.547], ["Al", 0.4586, 0.9716, 0.85], ["O", 0.1143, 0.3537, 0.7099], ["Al", 0.1747, 0.0365, 0.845]]}, "structure_after_r2scan": {"lattice_angstrom": [[11.106, 0.0, 0.0], [0.0, 11.106, 0.0], [0.0, 0.0, 31.004]], "sites_fractional": [["Si", 0.9712, 0.9713, 0.4468], ["Ge", 0.2524, 0.278, 0.4539], ["Si", 0.9702, 0.478, 0.4468], ["Ge", 0.2698, 0.771, 0.4529], ["Si", 0.4764, 0.9808, 0.4508], ["Ge", 0.7654, 0.2733, 0.4425], ["Si", 0.485, 0.4803, 0.4493], ["Ge", 0.7633, 0.753, 0.4423], ["Si", 0.1154, 0.3749, 0.4043], ["Ge", 0.372, 0.1288, 0.4086], ["Si", 0.1194, 0.8709, 0.4058], ["Ge", 0.3788, 0.6249, 0.4062], ["Si", 0.6122, 0.3712, 0.4017], ["Ge", 0.8735, 0.1177, 0.4026], ["Si", 0.6131, 0.8741, 0.4049], ["Ge", 0.8758, 0.6135, 0.3987], ["Si", 0.0019, 0.2456, 0.3587], ["Ge", 0.2449, 0.0018, 0.3608], ["Si", 0.0033, 0.7472, 0.3583], ["Ge", 0.2442, 0.501, 0.3599], ["Si", 0.4959, 0.2427, 0.3585], ["Ge", 0.7406, 0.9967, 0.3583], ["Si", 0.5009, 0.7468, 0.3588], ["Ge", 0.7384, 0.4955, 0.3566], ["Si", 0.1223, 0.125, 0.3134], ["Ge", 0.3778, 0.375, 0.3134], ["Si", 0.1223, 0.625, 0.3134], ["Ge", 0.3778, 0.875, 0.3134], ["Si", 0.6223, 0.125, 0.3134], ["Ge", 0.8778, 0.375, 0.3134], ["Si", 0.6223, 0.625, 0.3134], ["Ge", 0.8778, 0.875, 0.3134], ["Si", 0.0027, 0.0, 0.2687], ["Ge", 0.2472, 0.25, 0.2687], ["Si", 0.0027, 0.5, 0.2687], ["Ge", 0.2472, 0.75, 0.2687], ["Si", 0.5027, 0.0, 0.2687], ["Ge", 0.7472, 0.25, 0.2687], ["Si", 0.5027, 0.5, 0.2687], ["Ge", 0.7472, 0.75, 0.2687], ["Si", 0.1223, 0.375, 0.2239], ["Ge", 0.3778, 0.125, 0.2239], ["Si", 0.1223, 0.875, 0.2239], ["Ge", 0.3778, 0.625, 0.2239], ["Si", 0.6223, 0.375, 0.2239], ["Ge", 0.8778, 0.125, 0.2239], ["Si", 0.6223, 0.875, 0.2239], ["Ge", 0.8778, 0.625, 0.2239], ["Si", 0.0027, 0.25, 0.1791], ["Ge", 0.2472, 0.0, 0.1791], ["Si", 0.0027, 0.75, 0.1791], ["Ge", 0.2472, 0.5, 0.1791], ["Si", 0.5027, 0.25, 0.1791], ["Ge", 0.7472, 0.0, 0.1791], ["Si", 0.5027, 0.75, 0.1791], ["Ge", 0.7472, 0.5, 0.1791], ["Si", 0.1223, 0.125, 0.1343], ["Ge", 0.3778, 0.375, 0.1343], ["Si", 0.1223, 0.625, 0.1343], ["Ge", 0.3778, 0.875, 0.1343], ["Si", 0.6223, 0.125, 0.1343], ["Ge", 0.8778, 0.375, 0.1343], ["Si", 0.6223, 0.625, 0.1343], ["Ge", 0.8778, 0.875, 0.1343], ["Si", 0.0094, 0.0008, 0.0887], ["Ge", 0.2476, 0.2512, 0.0918], ["Si", 0.0085, 0.4999, 0.0885], ["Ge", 0.2492, 0.7469, 0.0872], ["Si", 0.5051, 0.998, 0.0886], ["Ge", 0.7545, 0.2435, 0.0892], ["Si", 0.5016, 0.5031, 0.0896], ["Ge", 0.742, 0.7511, 0.0872], ["Si", 0.1363, 0.3746, 0.0436], ["Ge", 0.3898, 0.1424, 0.0499], ["Si", 0.1384, 0.8872, 0.0428], ["Ge", 0.378, 0.619, 0.0403], ["Si", 0.6285, 0.3771, 0.0487], ["Ge", 0.8876, 0.1225, 0.041], ["Si", 0.6027, 0.8628, 0.0378], ["Ge", 0.894, 0.6396, 0.0451], ["Si", 0.0029, 0.2695, 0.0002], ["Ge", 0.2859, 0.0178, 0.0002], ["Si", 0.9883, 0.7922, 0.0014], ["Ge", 0.2783, 0.4695, 0.9922], ["Si", 0.4971, 0.277, 0.0035], ["Ge", 0.7602, 0.9752, 0.0028], ["Si", 0.4858, 0.7257, 0.9855], ["Ge", 0.7764, 0.4879, 0.009], ["O", 0.6528, 0.8266, 0.7346], ["O", 0.3771, 0.8836, 0.4682], ["O", 0.3812, 0.7456, 0.9502], ["O", 0.7091, 0.2334, 0.4968], ["O", 0.7491, 0.4035, 0.8285], ["Al", 0.6517, 0.5601, 0.921], ["Al", 0.9631, 0.1615, 0.5961], ["O", 0.9742, 0.5173, 0.9102], ["Al", 0.0773, 0.6636, 0.5197], ["O", 0.8195, 0.8305, 0.8066], ["O", 0.6133, 0.1398, 0.5719], ["O", 0.4423, 0.6914, 0.6954], ["O", 0.0597, 0.7509, 0.9591], ["Al", 0.6825, 0.0838, 0.8263], ["Al", 0.0484, 0.7674, 0.6923], ["Al", 0.8555, 0.1138, 0.7418], ["O", 0.1056, 0.1364, 0.5715], ["Al", 0.6926, 0.4972, 0.61], ["O", 0.4429, 0.2248, 0.6422], ["Al", 0.2465, 0.2257, 0.5618], ["O", 0.936, 0.7912, 0.8844], ["O", 0.6127, 0.6264, 0.5796], ["Al", 0.8987, 0.3838, 0.9354], ["O", 0.4819, 0.3794, 0.7118], ["Al", 0.6821, 0.5548, 0.8156], ["O", 0.0115, 0.1045, 0.7526], ["Al", 0.8801, 0.3499, 0.6768], ["O", 0.4099, 0.5832, 0.874], ["O", 0.2138, 0.8578, 0.5797], ["O", 0.5722, 0.4289, 0.9018], ["O", 0.7956, 0.5993, 0.7776], ["Al", 0.4544, 0.19, 0.8515], ["Al", 0.0847, 0.8092, 0.9078], ["N", 0.1876, 0.2523, 0.5056], ["O", 0.3286, 0.5474, 0.5589], ["O", 0.3058, 0.4761, 0.6587], ["O", 0.0247, 0.2749, 0.9472], ["O", 0.4267, 0.9769, 0.9741], ["Al", 0.338, 0.7142, 0.897], ["Al", 0.0777, 0.9471, 0.7666], ["O", 0.7447, 0.3865, 0.6541], ["Al", 0.4016, 0.441, 0.9034], ["O", 0.9146, 0.7224, 0.7242], ["O", 0.4138, 0.3798, 0.9807], ["O", 0.6759, 0.3727, 0.7474], ["O", 0.228, 0.7215, 0.5073], ["Al", 0.9857, 0.5923, 0.6189], ["O", 0.3886, 0.82, 0.8611], ["Al", 0.5208, 0.3601, 0.767], ["Al", 0.8937, 0.6341, 0.8794], ["Al", 0.8133, 0.1039, 0.9148], ["O", 0.9514, 0.0515, 0.9282], ["O", 0.3429, 0.9867, 0.6513], ["Al", 0.9863, 0.0204, 0.6722], ["Al", 0.8302, 0.8455, 0.5257], ["O", 0.8011, 0.2716, 0.9081], ["O", 0.0331, 0.5695, 0.4799], ["O", 0.964, 0.6078, 0.8297], ["O", 0.1416, 0.1648, 0.8714], ["Al", 0.8935, 0.9146, 0.8488], ["O", 0.5855, 0.0495, 0.6902], ["O", 0.1768, 0.6867, 0.8895], ["O", 0.7713, 0.1581, 0.7868], ["O", 0.7411, 0.4511, 0.5544], ["O", 0.9212, 0.486, 0.7048], ["N", 0.1688, 0.6567, 0.7048], ["Al", 0.4274, 0.3806, 0.6576], ["N", 0.2593, 0.4817, 0.9344], ["Al", 0.137, 0.5313, 0.9008], ["O", 0.3673, 0.3988, 0.4701], ["O", 0.1207, 0.132, 0.665], ["O", 0.8245, 0.5945, 0.6209], ["Al", 0.0519, 0.1679, 0.5184], ["Al", 0.3119, 0.6362, 0.6746], ["O", 0.3499, 0.0953, 0.5739], ["Al", 0.8112, 0.3346, 0.524], ["O", 0.0727, 0.7808, 0.7794], ["N", 0.0942, 0.9241, 0.7039], ["Al", 0.4104, 0.4458, 0.5276], ["O", 0.3601, 0.3113, 0.8706], ["O", 0.5906, 0.6944, 0.8118], ["O", 0.9225, 0.0306, 0.6219], ["O", 0.7435, 0.7059, 0.4994], ["O", 0.8831, 0.8562, 0.4621], ["O", 0.2151, 0.0012, 0.7854], ["N", 0.5388, 0.5192, 0.4981], ["O", 0.6135, 0.213, 0.8514], ["Al", 0.6635, 0.0913, 0.5218], ["N", 0.6666, 0.8068, 0.6512], ["Al", 0.6538, 0.8308, 0.7921], ["Al", 0.2186, 0.5128, 0.6057], ["Al", 0.0976, 0.101, 0.9227], ["O", 0.9632, 0.2801, 0.6356], ["O", 0.8663, 0.8628, 0.9868], ["Al", 0.1854, 0.6681, 0.7644], ["O", 0.2056, 0.3351, 0.6041], ["O", 0.9631, 0.3421, 0.7913], ["O", 0.4477, 0.2332, 0.7904], ["O", 0.892, 0.3729, 0.995], ["O", 0.1037, 0.5264, 0.7665], ["N", 0.5831, 0.9634, 0.8136], ["Al", 0.6839, 0.3352, 0.8748], ["Al", 0.9205, 0.7152, 0.7846], ["O", 0.1923, 0.1072, 0.9673], ["O", 0.1365, 0.4322, 0.8534], ["O", 0.4452, 0.8255, 0.58], ["N", 0.8673, 0.3845, 0.4701], ["Al", 0.0715, 0.7902, 0.5875], ["O", 0.4922, 0.0617, 0.8919], ["Al", 0.0325, 0.4737, 0.812], ["O", 0.5419, 0.0453, 0.4898], ["O", 0.5916, 0.6508, 0.9605], ["Al", 0.31, 0.7137, 0.5678], ["O", 0.4047, 0.3105, 0.5565], ["O", 0.0246, 0.0441, 0.4866], ["Al", 0.5988, 0.7818, 0.5949], ["O", 0.7772, 0.9892, 0.5183], ["O", 0.5543, 0.2046, 0.964], ["Al", 0.0678, 0.2566, 0.757], ["O", 0.7014, 0.0283, 0.9491], ["O", 0.2007, 0.2475, 0.7914], ["Al", 0.6638, 0.5822, 0.5274], ["Al", 0.4457, 0.6227, 0.818], ["Al", 0.6879, 0.9349, 0.6913], ["O", 0.7366, 0.6052, 0.8745], ["O", 0.7693, 0.49, 0.9495], ["Al", 0.8142, 0.7609, 0.6249], ["Al", 0.4757, 0.1928, 0.5848], ["Al", 0.1189, 0.296, 0.6512], ["O", 0.3311, 0.1064, 0.72], ["N", 0.9804, 0.7624, 0.6367], ["O", 0.7925, 0.0319, 0.8641], ["O", 0.1535, 0.9475, 0.8954], ["O", 0.5525, 0.4591, 0.6381], ["O", 0.9836, 0.7946, 0.5379], ["Al", 0.5349, 0.0586, 0.9455], ["O", 0.2789, 0.6709, 0.6217], ["N", 0.0933, 0.614, 0.5749], ["Al", 0.3182, 0.1306, 0.7778], ["O", 0.6746, 0.5844, 0.7011], ["O", 0.0209, 0.9732, 0.8237], ["O", 0.8655, 0.2599, 0.7225], ["Al", 0.089, 0.503, 0.7071], ["O", 0.3194, 0.6535, 0.7897], ["Al", 0.5907, 0.7205, 0.696], ["Al", 0.3373, 0.948, 0.5948], ["Al", 0.4451, 0.0957, 0.6779], ["Al", 0.221, 0.0244, 0.6873], ["Al", 0.8198, 0.5959, 0.7218], ["Al", 0.21, 0.2909, 0.8479], ["Al", 0.8012, 0.3218, 0.7787], ["Al", 0.6301, 0.43, 0.6922], ["O", 0.8366, 0.0004, 0.7036], ["O", 0.7533, 0.813, 0.5754], ["O", 0.5288, 0.4847, 0.8032], ["O", 0.0788, 0.4881, 0.6466], ["O", 0.3466, 0.0763, 0.8352], ["O", 0.9163, 0.2323, 0.5462], ["Al", 0.457, 0.9529, 0.8503], ["O", 0.1123, 0.3377, 0.7089], ["Al", 0.172, 0.0204, 0.843]]}, "definitions": "The barrier for holes is the channel's valence edge less the insulator's, and that for electrons is the insulator's conduction edge less the channel's. By our own rule, the glass's valence edge passes over one filled level for every 20 anions, which in oxides usually puts it 0.2 to 0.7 eV under the highest, and with nitrogen can put it further. Its conduction edge passes over up to as many empty levels that are spread over fewer than ten atoms.", "run_times": ["r²SCAN and HSE06 on the channel's crystal in our DFT code (8 atoms): 40 s on 16 vCPUs (AMD EPYC).", "melt, quench and vibrations of the glass with PET-MAD, 6 runs (124 atoms): 1,336 to 3,092 s each on 4 vCPUs (AMD EPYC, Intel Xeon).", "r²SCAN relaxation of the glass in our DFT code, 6 runs (124 atoms): 96 to 401 s each on 16 vCPUs (AMD EPYC, Intel Xeon).", "levels of the glass in our DFT code, once with HSE06 and twice with dielectric-dependent PBE0, 6 runs (124 atoms): 102 to 258 s each on 16 vCPUs (AMD EPYC, Intel Xeon).", "melt and quench of the insulator on the channel with PET-MAD, 10 runs (249 atoms): 451 to 1,046 s each on 16 vCPUs (AMD EPYC, Intel Xeon).", "r²SCAN relaxation of the stack in our DFT code, 10 runs (249 atoms): 116 to 423 s each on 16 vCPUs (AMD EPYC, Intel Xeon)."]}